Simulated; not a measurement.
{"formula": "Rb3U2NpO9", "space_group": "P-3m1", "property": "Mössbauer parameters", "of": {"nucleus": "237Np"}, "method": {"name": "r²SCAN", "program": "dft", "known_error": "In our tests its isomer shifts missed 6 measured ones by 6 mm/s on average, of a range of 92."}, "notes": ["The parameters are for atoms at rest. They are calculated with harder PAW data than usual. Velocities are for the γ ray of 59.54 keV. They are calculated without the U, on the structure and in the magnetic order that r²SCAN+U gave. The coupling is eQVzz, for the ground level's tabulated quadrupole moment Q of +3886 mb (Stone, IAEA, INDC(NDS)-0833, 2021).", "The isomer shift is against NpAl₂, from the density at the nucleus by a straight line that is fitted to the measured shifts of 6 sites. So few sites, of which only one is in a metal, make the known error itself unsure. The one of Np(VI) was missed by 16 mm/s when it was left out of the fit. We haven't compared this nucleus's calculated couplings with measured ones.", "Spin–orbit coupling is left out, which can move the gradients at and beside U and Np. In our tests it moved some heavy elements' by next to nothing, and Bi's in Bi₂Se₃ by over half.", "The gradients are those of the magnetic state, whose order, uneven filling of the orbitals or slight distortion can give a site a gradient or an asymmetry that the structure's symmetry forbids.", "The remaining notes are on the crystal's structure and ground state.", "The ground state's moments on uranium and neptunium are the spins alone, without the orbital moments that spin–orbit coupling brings. The real moments on uranium and neptunium, and their order, may be quite different, or they may vanish.", "In our tests on UO₂, CeO₂ and CeF₃, the gap in r²SCAN+U was about 1 to 3 eV too narrow (against the measured gaps in Chen and Kaltsoyannis, J. Phys. Chem. C 126, 11426, 2022; Lukens et al., Chemical Science, 2023; and Itoh et al., Journal of Luminescence, 2009).", "With spin–orbit coupling a gap in r²SCAN+U is usually too narrow, so it needn't be nearer the real one than the gap without.", "r²SCAN+U can choose the wrong magnetic order, or give one to a crystal that really has none."], "caution": "The crystal's structure or ground state is in some doubt; see the notes after the results.", "values": {"sites": {"Np": {"isomer_shift_mm_per_s": -36, "quadrupole_coupling_mm_per_s": null}}}, "structure": {"cell": {"a": 6.112, "c": 7.519}, "sites": [["Rb", "1a", 0, 0, 0], ["Rb", "2d", "1/3", "2/3", 0.3337], ["U", "2d", "1/3", "2/3", 0.8329], ["Np", "1b", 0, 0, 0.5], ["O", "3e", 0.5, 0, 0], ["O", "6i", 0.1658, 0.8342, 0.6672]], "relaxed_in": "r²SCAN+U (U = 1 eV on uranium and 1 eV on Np)", "starting_structure": "a calculated one from the Alexandria database"}, "ground_state": {"method": "r²SCAN+U", "program": "dft", "energy_above_hull_meV_per_atom": 24, "magnetic_order": "antiferromagnetic"}, "notes_on_the_results": {"notes": ["At Np the calculation gives a quadrupole coupling eQVzz of +16.97 mm/s, from Vzz = +8.67 along c and η = 0, with Vzz in 10²¹ V/m².", "No quadrupole coupling is given as a value, since the f shell may be partly filled, and this calculation can't be relied on for which of its orbitals are filled.", "No hyperfine field is given, since at Np it usually comes mostly from the 5f electrons' orbital moment, which needs spin–orbit coupling.", "The remaining notes are on the crystal's structure and ground state.", "The electrons with a U may settle in several states, and this is the lowest that a search found in this cell."]}, "run_times": {"this_property": ["r²SCAN single point, 2 runs (30 atoms, spin-polarised): 34 s (36 k-points) and 65 s (72 k-points) on 16 vCPUs (Intel Xeon).", "r²SCAN single point with electric field gradients (30 atoms, 72 k-points, spin-polarised, 800 eV cutoff): 3.3 min on 16 vCPUs (Intel Xeon).", "Together these used 79 vCPU-minutes."]}}